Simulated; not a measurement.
{"formula": "BaCaSn", "space_group": "P-62m", "property": "Mössbauer parameters", "of": {"nucleus": "119Sn"}, "method": {"name": "r²SCAN", "program": "dft", "known_error": "These runs use's own PAW data, which differ from the ground state's."}, "notes": ["The parameters are for atoms at rest. Velocities are for the γ ray of 23.87 keV. The splitting has the sign of eQVzz, for the excited level's tabulated quadrupole moment Q of −132 mb (Stone, IAEA, INDC(NDS)-0833, 2021). A site's number counts its element's sites in the structure's order.", "The isomer shift is against CaSnO₃ or SnO₂, from the density at the nucleus by a straight line that is fitted to the measured shifts of 27 sites. How well it ranks similar crystals hasn't been tested.", "Spin–orbit coupling is left out, which can move the gradients at and beside Sn. In our tests it moved some heavy elements' by next to nothing, and Bi's in Bi₂Se₃ by over half."], "caution": "The crystal's structure or ground state is in some doubt; see the notes after the results.", "values": {"sites": {"Sn1": {"isomer_shift_mm_per_s": 1.82, "quadrupole_splitting_mm_per_s": 0.13, "Vzz_1e21_V_per_m2": -1.59, "asymmetry": 0, "Vzz_axis": "along c"}, "Sn2": {"isomer_shift_mm_per_s": 1.83, "quadrupole_splitting_mm_per_s": 0.1, "Vzz_1e21_V_per_m2": -1.21, "asymmetry": 0, "Vzz_axis": "along c"}}, "mean_isomer_shift_mm_per_s": 1.82}, "structure": {"cell": {"a": 8.667, "c": 5.294}, "sites": [["Ba", "3f", 0.4225, 0, 0], ["Ca", "3g", 0.7453, 0, 0.5], ["Sn", "1a", 0, 0, 0], ["Sn", "2d", "1/3", "2/3", 0.5]], "relaxed_in": "r²SCAN", "starting_structure": "a calculated one from the Open Quantum Materials Database"}, "ground_state": {"method": "r²SCAN", "program": "dft", "energy_above_hull_meV_per_atom": 46, "magnetic_order": "none"}, "notes_on_the_results": {"notes": ["By Löwdin's projections in the DFT code, Sn1's valence shell holds 1.45 s and 3.62 p electrons, of which the p orbital along the axis of Vzz holds 1.25 electrons, and the two across it 1.18 each on average; Sn2's valence shell holds 1.41 s and 3.50 p electrons, of which the p orbital along the axis of Vzz holds 1.15 electrons, and the two across it 1.18 each on average. These counts move charge from anions to cations, so they compare only between sites with like neighbours, and to about 0.03 electron. In our tests an imbalance of under 0.2 electron followed the gradient poorly. In a few test crystals an s electron was worth about +3.6 mm/s of shift, and a p electron −0.4.", "The remaining notes are on the crystal's structure and ground state.", "The crystal lies 46 meV per atom above another structure of this formula, one from the Materials Project in space group Pnma.", "The ground state's bands, in r²SCAN, touch or overlap only slightly, and that functional can close a real gap."]}, "run_times": {"this_property": ["r²SCAN single point with electric field gradients (9 atoms, 1,600 k-points): 99 s on 4 vCPUs (Intel Xeon).", "r²SCAN single point with electric field gradients on a coarser k-mesh as a check (9 atoms, 768 k-points): 2.0 min on 4 vCPUs (Intel Xeon).", "r²SCAN single point (9 atoms, 175 k-points): 18 s on 4 vCPUs (Intel Xeon).", "Together these used 16 vCPU-minutes."]}}